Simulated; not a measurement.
{"material": "amorphous SiO₂/largely crystalline HfO₂ with an oxide layer of 75% Ac and 25% Gd", "family": "dipole layers between amorphous silica and largely crystalline hafnia", "design": {"dopant": "Gd", "codopant": "Ac", "share": 75}, "added_cations_1e14_per_cm2": {"Ac": 5.44, "Gd": 1.81}, "method": "Learned potentials made this structure. NEP89 quenched the two films, and PET-MAD relaxed them, and then, with every mass set to 25 u, melted the middle of the stack at 5000 K, held it at 3200 K for 4.5 ps, cooled it to 1400 K in 9 ps and then to 100 K, and relaxed it. r²SCAN in VASP at 420 eV (PAW, Γ point, dipole correction) then relaxed it for up to 12 steps, towards 0.12 eV/Å. Atoms tagged 0 stayed where the potentials put them, and those tagged 2 moved as one body. A threshold shift is the vacuum step of a blank, which is the same stack with a layer of HfO₂, less this stack's. The learned potential is poor for open 4f shells, so it melted Y in place of Gd, and only the DFT relaxation tells the two apart. There Gd is trivalent, with its 4f electrons held in the core, so their levels are left out of the gap. Our DFT code has no PAW file of Eu, Gd or Yb with 4f in the core, so VASP calculated these cells. The undoped ones are our DFT code's.", "check_against_measurements": "This method missed its check: for six elements, differences between mean shifts were 0.32 V off, where 0.25 was allowed and predicting no change gives 0.44. That supports a large change's direction, and not its size. The other quantities are unchecked. No measured shift was compared for Ac. Measured with Gd alone, in other stacks: about −0.35 V from a cap of unknown dose, though +0.11 V without the gate's silicon overlayer (Caraveo-Frescas et al., Applied Physics Letters, 2012).", "limits": "There is no silicon channel, gate metal or fixed charge, and the layer was put at the interface by hand. The potentials have no explicit long-range electrostatics. PET-MAD's energies favour large dipoles more than r²SCAN's do, so it probably exaggerates differences between layers. The slab's free faces can set its gap. The melt's height is fixed by an assumed volume for each oxide, which the added thickness mostly repeats.", "note": "This is one small glass. Its step scatters from glass to glass by 0.6 to 1.2 V, depending on the layer, so only the mean of many is a prediction. A state's shares are of its weight inside VASP's PAW spheres, and another division would give other shares.", "zero_of_the_shifts": "The blank only adds HfO₂ to HfO₂, which should shift nothing, yet its vacuum step lies 0.26 ± 0.05 V from that of the stack with no layer, for an unknown cause. So the zero of these shifts is unsure by about that much, and those from the blank were mostly more negative than the measured ones.", "threshold_shift_of_all_cells_V": {"mean": -0.62, "standard_error": 0.065, "cells": 128, "mean_from_the_stack_with_no_layer": -0.355}, "r2SCAN": {"vacuum_step_hafnia_less_silica_eV": 0.268, "slab_gap_eV": 3.779, "highest_filled_state_shares": {"O": 0.86, "Si": 0.0, "Hf": 0.03, "Ac": 0.1, "Gd": 0.01}, "lowest_empty_state_shares": {"O": 0.54, "Si": 0.4, "Hf": 0.0, "Ac": 0.06, "Gd": 0.01}, "threshold_shift_V": -1.895, "largest_force_left_eV_per_angstrom": 0.138, "dopants": {"Ac": {"effective_coordination_number": 5.7, "oxygen_bond_angstrom": 2.534, "share_of_its_oxygens_on_Si": 0.5, "share_of_its_oxygens_on_Hf": 0.5}, "Gd": {"effective_coordination_number": 4.6, "oxygen_bond_angstrom": 2.251, "share_of_its_oxygens_on_Si": 0.38, "share_of_its_oxygens_on_Hf": 0.38}}, "Si_O_Si_bridges": 42, "oxygens_on_one_Si": 12, "O_O_bonds": 0}, "structure_from_the_learned_potentials": {"cell_angstrom": [10.5, 10.5, 30.0], "elements": "O O O Si O Si Si Si O O O O O O Si O Si Si O O O O O O Si O Si O O Si Si Si O Si O O O Si Si O O O O O O O O Si O O O Si O Si O O O O O O Si O Si O Si O Si O Si O Si O O O O O O O Hf O O O O O O Hf Hf Hf O Hf O Hf O O Hf O O O O O O O O O O Hf O O Hf O O O O Hf O Hf Hf O O O O Hf O Hf O O Hf O O O Hf Hf O O Hf Hf Hf Hf O Hf Hf O O Hf Ac O O O O O Ac O Ac Gd Ac Ac O O Ac Gd O O O O", "tags": "10100011111111100111100011000101010111110011101110101110000000100111000011211211212212221111122212121121122211221111222221211221111121222221222111111111111111111111", "positions_angstrom": [[3.956, 6.742, 10.52], [4.009, 0.845, 5.846], [3.757, 2.78, 12.431], [4.506, 9.771, 5.961], [3.148, 3.468, 6.313], [2.521, 4.906, 6.91], [3.651, 5.278, 9.879], [8.309, 3.041, 9.047], [8.101, 0.544, 10.961], [2.475, 4.74, 10.906], [7.878, 5.788, 13.149], [0.432, 7.304, 12.707], [0.642, 9.478, 19.001], [5.25, 5.427, 13.252], [4.9, 1.682, 12.017], [4.399, 2.02, 8.206], [7.486, 9.611, 6.152], [5.264, 2.778, 9.309], [4.522, 0.274, 12.696], [4.841, 4.182, 10.002], [6.292, 7.275, 11.648], [7.993, 0.663, 6.011], [10.472, 0.589, 6.395], [8.596, 8.468, 5.738], [6.375, 6.511, 13.086], [7.373, 3.972, 15.183], [9.773, 7.464, 6.294], [3.448, 8.718, 5.25], [9.188, 4.302, 8.423], [3.328, 9.781, 13.316], [3.411, 1.947, 6.908], [8.449, 4.947, 14.489], [0.634, 7.739, 5.404], [2.409, 3.709, 12.228], [2.069, 1.305, 7.566], [2.392, 9.211, 12.088], [6.398, 7.504, 14.407], [8.772, 9.648, 11.531], [5.022, 8.075, 15.132], [8.42, 3.09, 10.709], [2.666, 6.396, 6.202], [0.243, 10.16, 8.791], [8.9, 8.702, 10.152], [6.74, 3.08, 8.719], [1.023, 2.975, 11.909], [9.349, 5.873, 6.221], [5.468, 9.334, 10.13], [0.945, 8.541, 11.806], [0.854, 7.974, 10.235], [8.902, 1.745, 8.289], [5.152, 1.641, 10.443], [9.834, 4.478, 6.934], [2.202, 4.46, 13.654], [7.931, 1.906, 11.823], [8.761, 1.796, 13.155], [1.863, 9.152, 7.09], [10.144, 7.732, 7.87], [6.03, 9.548, 5.379], [9.42, 3.087, 6.129], [0.948, 4.583, 7.083], [9.185, 1.55, 6.689], [3.348, 5.159, 8.267], [5.3, 7.687, 10.454], [7.209, 9.273, 7.715], [2.166, 7.961, 5.975], [6.411, 2.1, 12.519], [10.256, 8.657, 9.216], [9.189, 5.931, 15.529], [1.078, 0.036, 7.451], [4.611, 9.432, 7.558], [5.838, 8.989, 8.513], [5.655, 7.423, 8.901], [5.448, 9.418, 15.914], [0.618, 7.739, 21.028], [1.784, 4.347, 24.698], [0.887, 6.258, 18.824], [6.044, 6.272, 19.179], [4.223, 0.838, 24.748], [6.961, 3.009, 17.018], [8.491, 4.101, 20.747], [1.819, 2.6, 22.741], [3.153, 8.027, 20.768], [1.783, 0.847, 24.694], [7.036, 7.842, 24.699], [8.272, 0.833, 20.002], [5.66, 4.341, 23.225], [0.412, 4.344, 23.223], [8.329, 6.09, 24.323], [0.826, 4.465, 20.997], [7.19, 2.443, 20.612], [9.649, 10.304, 15.214], [2.648, 6.786, 17.212], [3.499, 6.07, 19.136], [4.226, 4.34, 24.749], [5.66, 0.839, 23.226], [9.473, 0.843, 24.75], [0.439, 2.606, 15.914], [1.821, 9.592, 22.74], [4.098, 8.473, 13.848], [9.476, 4.342, 24.748], [2.606, 4.883, 16.601], [3.359, 3.549, 19.945], [9.792, 2.595, 22.933], [0.592, 2.685, 19.064], [9.205, 8.545, 17.405], [8.327, 9.59, 24.324], [9.797, 9.595, 22.935], [4.544, 2.59, 22.935], [7.403, 6.17, 20.623], [5.869, 9.484, 19.084], [7.07, 6.093, 22.739], [9.795, 6.092, 22.929], [5.975, 7.85, 21.16], [1.878, 2.406, 20.531], [8.409, 8.145, 20.433], [9.904, 7.828, 19.077], [8.326, 2.592, 24.325], [4.545, 9.589, 22.932], [7.072, 9.586, 22.742], [7.035, 4.344, 24.695], [1.785, 7.841, 24.692], [4.712, 7.816, 19.499], [1.821, 6.089, 22.736], [7.14, 9.749, 20.623], [5.966, 4.391, 21.002], [4.546, 6.09, 22.932], [0.409, 0.846, 23.225], [8.823, 6.05, 19.149], [0.707, 0.785, 21.182], [5.382, 2.006, 15.978], [1.828, 9.691, 20.561], [9.882, 4.336, 19.359], [9.477, 7.84, 24.745], [5.951, 0.881, 21.176], [0.412, 7.841, 23.22], [5.664, 7.839, 23.225], [3.076, 6.089, 24.321], [3.075, 2.592, 24.324], [4.225, 7.839, 24.749], [4.929, 4.449, 19.201], [3.077, 9.588, 24.323], [7.069, 2.59, 22.742], [7.032, 0.841, 24.695], [1.954, 6.249, 20.604], [10.198, 5.205, 11.685], [3.496, 8.555, 18.021], [6.048, 2.598, 18.933], [9.759, 4.272, 13.75], [8.711, 3.366, 18.028], [1.138, 7.16, 16.038], [4.445, 4.256, 15.106], [4.275, 6.896, 15.944], [4.522, 0.395, 17.699], [9.813, 8.096, 15.421], [7.19, 0.273, 14.665], [9.886, 0.935, 17.678], [7.681, 1.128, 16.826], [5.476, 4.426, 17.275], [0.489, 1.366, 13.933], [0.758, 4.705, 15.491], [10.404, 9.831, 11.897], [8.062, 9.207, 12.87], [2.487, 0.071, 14.397], [2.907, 0.71, 19.784]]}, "structure_after_r2SCAN": {"cell_angstrom": [10.5, 10.5, 30.0], "elements": "O O O Si O Si Si Si O O O O O O Si O Si Si O O O O O O Si O Si O O Si Si Si O Si O O O Si Si O O O O O O O O Si O O O Si O Si O O O O O O Si O Si O Si O Si O Si O Si O O O O O O O Hf O O O O O O Hf Hf Hf O Hf O Hf O O Hf O O O O O O O O O O Hf O O Hf O O O O Hf O Hf Hf O O O O Hf O Hf O O Hf O O O Hf Hf O O Hf Hf Hf Hf O Hf Hf O O Hf Ac O O O O O Ac O Ac Gd Ac Ac O O Ac Gd O O O O", "tags": "10100011111111100111100011000101010111110011101110101110000000100111000011211211212212221111122212121121122211221111222221211221111121222221222111111111111111111111", "positions_angstrom": [[4.058, 6.741, 10.56], [4.009, 0.845, 5.846], [3.956, 2.698, 12.22], [4.506, 9.771, 5.961], [3.148, 3.468, 6.313], [2.521, 4.906, 6.91], [3.756, 5.299, 9.864], [8.298, 3.048, 9.008], [8.272, 0.492, 10.904], [2.612, 4.754, 10.895], [8.192, 5.699, 12.96], [0.631, 7.253, 12.654], [1.183, 9.6, 18.916], [5.561, 5.224, 13.002], [5.106, 1.598, 11.898], [4.399, 2.02, 8.206], [7.486, 9.611, 6.152], [5.36, 2.8, 9.221], [4.644, 0.197, 12.493], [4.944, 4.201, 9.908], [6.502, 7.223, 11.541], [7.993, 0.663, 6.011], [10.472, 0.589, 6.395], [8.596, 8.468, 5.738], [6.653, 6.355, 12.927], [7.74, 3.994, 15.072], [9.773, 7.464, 6.294], [3.448, 8.718, 5.25], [9.188, 4.302, 8.423], [3.55, 9.664, 13.185], [3.411, 1.947, 6.908], [8.798, 4.963, 14.356], [0.634, 7.739, 5.404], [2.63, 3.654, 12.167], [2.069, 1.305, 7.566], [2.58, 9.104, 11.975], [6.672, 7.295, 14.266], [8.922, 9.605, 11.517], [5.358, 8.015, 14.939], [8.399, 3.068, 10.645], [2.666, 6.396, 6.202], [0.243, 10.16, 8.791], [8.979, 8.631, 10.156], [6.776, 3.141, 8.515], [1.237, 2.949, 11.789], [9.349, 5.873, 6.221], [5.535, 9.333, 10.134], [1.116, 8.475, 11.729], [0.97, 7.931, 10.145], [8.902, 1.745, 8.289], [5.482, 1.656, 10.335], [9.834, 4.478, 6.934], [2.506, 4.317, 13.636], [8.08, 1.851, 11.768], [9.014, 1.805, 13.029], [1.863, 9.152, 7.09], [10.144, 7.732, 7.87], [6.03, 9.548, 5.379], [9.42, 3.087, 6.129], [0.948, 4.583, 7.083], [9.185, 1.55, 6.689], [3.348, 5.159, 8.267], [5.402, 7.681, 10.478], [7.209, 9.273, 7.715], [2.166, 7.961, 5.975], [6.585, 1.961, 12.508], [10.314, 8.636, 9.219], [9.525, 5.992, 15.359], [1.078, 0.036, 7.451], [4.611, 9.432, 7.558], [5.838, 8.989, 8.513], [5.655, 7.423, 8.901], [5.809, 9.372, 15.686], [1.215, 7.883, 20.943], [2.442, 4.484, 24.58], [1.471, 6.426, 18.736], [6.624, 6.383, 19.054], [4.881, 0.975, 24.63], [7.463, 3.112, 16.95], [9.142, 4.079, 20.615], [2.478, 2.737, 22.624], [3.733, 8.161, 20.648], [2.441, 0.984, 24.577], [7.694, 7.978, 24.581], [8.833, 0.922, 19.883], [6.319, 4.478, 23.107], [1.071, 4.48, 23.105], [8.987, 6.227, 24.205], [1.442, 4.591, 20.878], [7.802, 2.54, 20.519], [9.984, 10.352, 15.132], [3.071, 6.788, 17.143], [4.062, 6.128, 19.097], [4.884, 4.477, 24.631], [6.319, 0.976, 23.108], [10.132, 0.98, 24.633], [0.906, 2.531, 15.827], [2.48, 9.728, 22.623], [4.42, 8.385, 13.644], [10.135, 4.479, 24.63], [2.978, 4.881, 16.603], [4.001, 3.606, 19.907], [10.45, 2.731, 22.815], [1.18, 2.801, 18.934], [9.724, 8.602, 17.353], [8.985, 9.726, 24.206], [10.455, 9.732, 22.817], [5.202, 2.726, 22.817], [7.952, 6.33, 20.516], [6.388, 9.566, 18.987], [7.729, 6.229, 22.622], [10.453, 6.229, 22.812], [6.558, 7.956, 21.042], [2.461, 2.529, 20.397], [8.974, 8.302, 20.331], [10.471, 7.955, 19.01], [8.984, 2.728, 24.208], [5.204, 9.726, 22.815], [7.73, 9.723, 22.624], [7.694, 4.481, 24.578], [2.443, 7.977, 24.574], [5.259, 7.895, 19.37], [2.48, 6.225, 22.618], [7.676, 9.866, 20.491], [6.608, 4.555, 20.92], [5.204, 6.226, 22.815], [1.068, 0.982, 23.107], [9.438, 6.164, 19.174], [1.329, 0.919, 21.082], [5.824, 2.081, 15.922], [2.399, 9.812, 20.448], [10.453, 4.413, 19.229], [10.135, 7.977, 24.627], [6.555, 0.997, 21.08], [1.071, 7.978, 23.102], [6.322, 7.976, 23.108], [3.735, 6.226, 24.203], [3.734, 2.728, 24.206], [4.884, 7.976, 24.631], [5.518, 4.556, 19.133], [3.735, 9.725, 24.205], [7.727, 2.727, 22.625], [7.691, 0.977, 24.578], [2.53, 6.381, 20.505], [10.43, 5.148, 11.569], [4.01, 8.554, 17.913], [6.682, 2.782, 18.88], [10.099, 4.231, 13.67], [9.293, 3.598, 17.797], [1.57, 7.164, 15.972], [4.822, 4.252, 15.061], [4.602, 6.878, 15.796], [4.984, 0.411, 17.558], [10.246, 8.131, 15.317], [7.557, 0.357, 14.666], [10.384, 0.986, 17.564], [8.106, 1.234, 16.843], [5.942, 4.501, 17.2], [0.805, 1.359, 13.79], [1.099, 4.661, 15.471], [10.574, 9.768, 11.814], [8.235, 9.183, 12.865], [2.718, -0.101, 14.311], [3.454, 0.812, 19.628]]}, "run_times": ["melt and quench of 2 cells with the learned potential PET-MAD, 64 runs (164 atoms): 2,941 to 5,178 s each on 4 vCPUs (AMD EPYC, Intel Xeon).", "r²SCAN relaxation in VASP, 128 runs (164 atoms): 1,108 to 4,688 s each on 16 vCPUs (AMD EPYC, Intel Xeon).", "HSE06 single point in VASP, 4 runs (164 atoms): 1,620 to 2,258 s each on 16 vCPUs (AMD EPYC, Intel Xeon)."]}